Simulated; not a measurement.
{"formula": "La3MnGa5O14", "space_group": "P321", "property": "lattice thermal conductivity", "of": {"temperature_K": 300}, "method": {"name": "the phonons' Boltzmann equation with three-phonon, four-phonon and isotope scattering but none by spins, and wave-like tunnelling between branches, on forces from r²SCAN+U", "program": "The DFT code, phono3py 4.13 and FourPhonon 1.3, with our own scripts for the force constants", "known_error": "In our test of r²SCAN near 300 K on 7 crystals with such strongly damped phonons, it was typically a factor of 1.4 from the measured value, and mostly too low. None of those was a metal or a magnet, or held hydrogen."}, "notes": ["The crystal is taken as perfectly ordered, and any mixing of its elements on one kind of site, as in a solid solution, would usually lower the conductivity, and greatly if their masses differ widely.", "The conductivity is a mean over directions, for the perfect lattice as it is at 0 K, whether or not that survives to this temperature.", "The force constants were fitted to the forces in 32 randomly displaced supercells, with Born charges found by perturbation theory with PBEsol+U, on the crystal as relaxed in that, with a U of 3.9 eV on Mn.", "The forces are those of the antiferromagnetic state that was calculated, at 0 K. Heat that the spins carry is left out, and so is their scattering of phonons. That scattering would lower the lattice's part, above all where the spins are disordered. In our test at 300 K, MnF₂, MnO and MnTe, and NiO and Fe₂O₃ with a U, came out at 0.7 to 1.4 times their measured conductivities, but Cr₂O₃ at 3.4 times.", "The strongest bonds set the cubic forces' share, which says little of a loosely held atom.", "The carriers' medians are weighted by the heat that each mode carries, and that of the free path needn't be the product of the other two. These medians follow whichever modes still carry the heat, so more scattering can raise them.", "Branches are counted from the lowest at each wavevector.", "The phonons' mesh has 225 wavevectors, and a listed mode's share of the heat is that of all its equivalent wavevectors together. The modes nearest Γ also stand for the longer waves that the mesh misses, so their shares, and those of the lowest frequencies, depend on the mesh. The four-phonon rates are sampled at random, so the lifetime and share of a mode that is scattered mostly that way can be far off.", "Tunnelling between branches is in the conductivity, and is left out of the shares of the heat and of the medians.", "An element's sites are numbered in the order in which the structure lists them.", "The heat capacity and the diffusivity too are the vibrations' alone.", "Wavevectors q are in the reciprocal axes of the conventional cell.", "The remaining notes are on the crystal's structure and ground state.", "In our tests on oxides, the gap in r²SCAN with a U missed measured ones by 0.5 eV on average, and was about as often too wide as too narrow.", "r²SCAN+U can choose the wrong magnetic order, or give one to a crystal that really has none."], "caution": "Some of these results are doubtful; see the notes after them.", "values": {"conductivity_W_per_m_K": 1.5, "conductivity_by_axis_W_per_m_K": {"a": 1.3, "b": 1.3, "c": 2.0}, "isotopically_pure_conductivity_W_per_m_K": 1.5, "conductivity_in_100_nm_grains_W_per_m_K": 1.4, "conductivity_by_axis_within_one_100_nm_grain_W_per_m_K": {"a": 1.2, "b": 1.2, "c": 1.9}, "frequency_below_which_heat_is_carried_in_100_nm_grains_cm-1": {"50%": 66, "90%": 301}, "percent_of_heat_by_the_lowest_three_branches_in_100_nm_grains": 43, "lattice_thermal_diffusivity_mm2_per_s": 0.62, "isochoric_heat_capacity_MJ_per_m3_K": 2.46, "heat_carriers": {"median_free_path_nm": 5.3, "median_speed_km_per_s": 2.4, "median_lifetime_ps": 2.2, "percent_of_heat_capacity_that_carries_half_the_heat": 0.88}, "frequency_below_which_heat_is_carried_cm-1": {"50%": 63, "90%": 282}, "percent_of_heat_by_frequency_cm-1": {"0 to 50": 33, "50 to 100": 36, "100 to 150": 7, "150 to 200": 6, "200 to 250": 5, "250 to 300": 3, "300 to 350": 2, "350 to 400": 1, "400 to 450": 1, "over 450": 5}, "percent_of_heat_by_branch": {"1": 17, "2": 26, "3": 4, "4": 16, "5": 2, "6": 2, "7 to 69": 33}, "modes_that_carry_the_most_heat": [{"branch": 2, "at": "q = (1/5, 0, 0)", "equivalent_wavevectors": 6, "frequency_cm-1": 28, "speed_km_per_s": 3.0, "lifetime_ps": 10, "percent_of_heat": 7.1}, {"branch": 4, "at": "q = (1/5, 0, 0)", "equivalent_wavevectors": 6, "frequency_cm-1": 53, "speed_km_per_s": 5.1, "lifetime_ps": 3.4, "percent_of_heat": 7.0}, {"branch": 2, "at": "q = (0, 1/5, 1/9)", "equivalent_wavevectors": 6, "frequency_cm-1": 37, "speed_km_per_s": 2.9, "lifetime_ps": 9.9, "percent_of_heat": 5.3}, {"branch": 1, "at": "q = (1/5, 0, 0)", "equivalent_wavevectors": 6, "frequency_cm-1": 24, "speed_km_per_s": 2.7, "lifetime_ps": 8.7, "percent_of_heat": 5.0}, {"branch": 4, "at": "q = (1/5, 0, 1/9)", "equivalent_wavevectors": 6, "frequency_cm-1": 64, "speed_km_per_s": 4.3, "lifetime_ps": 3.5, "percent_of_heat": 4.2}, {"branch": 4, "at": "q = (0, 1/5, 1/9)", "equivalent_wavevectors": 6, "frequency_cm-1": 70, "speed_km_per_s": 5.0, "lifetime_ps": 2.4, "percent_of_heat": 3.8}, {"branch": 2, "at": "q = (0, 0, 1/9)", "equivalent_wavevectors": 2, "frequency_cm-1": 23, "speed_km_per_s": 2.9, "lifetime_ps": 16, "percent_of_heat": 2.8}, {"branch": 2, "at": "q = (1/5, 0, 1/9)", "equivalent_wavevectors": 6, "frequency_cm-1": 37, "speed_km_per_s": 2.8, "lifetime_ps": 5.3, "percent_of_heat": 2.6}], "heat_capacity_weighted_anharmonic_linewidth_percent_of_frequency": 4.6, "cubic_forces_at_classical_thermal_displacements_percent_of_harmonic": 16, "four_phonon_percent_of_heat_carrying_phonons_scattering": 15, "tunnelling_percent_of_conductivity": 40}, "structure": {"cell": {"a": 8.22, "c": 5.08}, "sites": [["La", "3e", 0.4203, 0, 0], ["Mn", "1a", 0, 0, 0], ["Ga", "2d", "1/3", "2/3", 0.4688], ["Ga", "3f", 0.7631, 0, 0.5], ["O", "2d", "1/3", "2/3", 0.8233], ["O", "6g", 0.0773, 0.2122, 0.7702], ["O", "6g", 0.1487, 0.6942, 0.3055]], "relaxed_in": "r²SCAN+U (U = 1.7 eV on Mn)", "starting_structure": "a guess, made by putting other elements into another crystal's structure, and relaxing or resizing it with learned potentials"}, "ground_state": {"method": "r²SCAN+U", "program": "dft", "energy_above_hull_meV_per_atom": 0, "magnetic_order": "antiferromagnetic"}, "notes_on_the_results": {"notes": ["The conductivity would be 20% higher without four-phonon scattering, and unchanged in the relaxation-time approximation.", "Our own correction for the longest sound waves, which phono3py's mesh samples poorly, gives 10% of the conductivity.", "The grains' walls are taken to scatter every phonon. The conductivity in grains includes 0.62 W/(m K) of tunnelling, which was calculated again with the walls' scattering added to the modes' widths. The values by axis within one grain include tunnelling.", "Tunnelling isn't calculated again for the mean values without four-phonon scattering and with one isotope of each element, but is held at 0.62 W/(m K).", "By the fitted force constants, the lowest optical mode at Γ is 26 cm⁻¹, with 68% of its kinetic energy on O (57% on O3 and 11% on O2) and 24% on La; and the lowest mode of the waves that double the cell, at M, is 54 cm⁻¹, with 43% of its kinetic energy on La, 30% on Ga (20% on Ga2 and 10% on Ga1) and 21% on O (10% on O2). Under 40 cm⁻¹ the fit can be off by tens of cm⁻¹, and can hide a weak instability. A mode can be low because its atoms are heavy, so these shares needn't show which atom is held most loosely.", "At 300 K its phonons are strongly damped. Heat then also shifts their frequencies, which is left out, and can change the value by a third or more.", "In its harmonic spectrum, by frozen waves, a mode at Γ or on the zone's boundary is too soft, beside the calculation's noise, to be sure of its frequency or that it's real."]}, "run_times": {"this_property": ["Drawing of randomly displaced supercells: 3 s on 4 vCPUs (AMD EPYC).", "r²SCAN+U single point, 36 runs (spin-polarised): from 19 s (138 atoms, 1 k-point) to 2.8 min (230 atoms, 4 k-points) on 16 vCPUs (AMD EPYC), summing to 39 min.", "PBEsol+U single point (46 atoms, 18 k-points, spin-polarised): 29 s on 4 vCPUs (AMD EPYC).", "PBEsol+U single point (46 atoms, 100 k-points, spin-polarised): 25 s on 16 vCPUs (AMD EPYC).", "PBEsol+U relaxation (46 atoms, 18 k-points, spin-polarised, 6 steps): 17 s on 16 vCPUs (AMD EPYC).", "PBEsol+U single point with band energies, 2 runs (46 atoms, 100 k-points, spin-polarised): 60 s (bands at 38 k-points) and 83 s (bands at 35 k-points) on 16 vCPUs (AMD EPYC).", "PBEsol+U DFPT permittivity and Born charges with their ground state (46 atoms, 36 k-points, further k-points of its own for the field's response, spin-polarised): 82 s on 16 vCPUs (AMD EPYC).", "phono3py and FourPhonon, phonon Boltzmann transport with three-phonon scattering and randomly sampled four-phonon processes, after a fit of force constants to given forces (23 atoms, 225 three-phonon q-points): 6.2 min on 16 vCPUs (AMD EPYC).", "Together these used 13 vCPU-hours."]}}